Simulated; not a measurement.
{"formula": "Li5Cr2N5", "space_group": "P-1", "property": "Bader charges", "method": {"name": "r²SCAN, with Bader's analysis of the density", "program": "our DFT code", "known_error": "In our tests on over 100 crystals, our DFT code's and VASP's mean charges of an element differed by 0.01 e in the median, and by about 0.3 e at most, in perchlorates, where our DFT code's match a calculation with all the electrons."}, "notes": ["Sites are numbered by element in the order of the structure's list, and are given only where an element's atoms differ by 0.05 e or more.", "A Bader charge is not an oxidation state: in a salt it's usually smaller, and in an alloy it also counts how the atoms share the space.", "Our own script averages the atoms' charges, and gives any maximum of the density on a bond between two like atoms of a non-metal or metalloid to those atoms.", "Electrons between the atoms, as in an electride, count as an atom's unless the density has a maximum there.", "The remaining notes are on the crystal's structure and ground state.", "r²SCAN can give a metal moments that are too large, or that the real one lacks, and can choose the wrong order."], "caution": "The crystal's structure or ground state is in some doubt; see the notes after the results.", "structure": {"cell": {"a": 4.887, "b": 6.223, "c": 8.167, "alpha": 94.33, "beta": 107.2, "gamma": 95.04}, "sites": [["Li", "1a", 0, 0, 0], ["Li", "1c", 0, 0.5, 0], ["Li", "2i", 0.2974, 0.0177, 0.5591], ["Li", "2i", 0.2979, 0.519, 0.5593], ["Li", "2i", 0.4915, 0.1002, 0.8776], ["Li", "2i", 0.4932, 0.5998, 0.8777], ["Cr", "2i", 0.0725, 0.2268, 0.2946], ["Cr", "2i", 0.0759, 0.7269, 0.2953], ["N", "2i", 0.0031, 0.2508, 0.5032], ["N", "2i", 0.2169, 0.3189, 0.8755], ["N", "2i", 0.2197, 0.8189, 0.8764], ["N", "2i", 0.2788, 0.9874, 0.2926], ["N", "2i", 0.2799, 0.4944, 0.2928]], "relaxed_in": "r²SCAN", "starting_structure": "a calculated one from the Alexandria database"}, "values": {"mean_charges_e": {"Li": 0.88, "Cr": 1.68, "N": -1.55}, "charges_of_unlike_sites_e": {"N1": -1.59, "N2": -1.48, "N3": -1.5, "N4": -1.59, "N5": -1.59}, "mean_basin_volumes_Å3": {"Li": 3.1, "Cr": 8.4, "N": 17.0}}, "ground_state": {"method": "r²SCAN", "program": "our DFT code", "energy_above_hull_meV_per_atom": 78, "magnetic_order": "ferromagnetic", "kind_of_order_is_decided_in_this_method": false}, "notes_on_the_results": {"notes": ["The remaining notes are on the crystal's structure and ground state.", "The crystal's relaxation began in space group C2/m with 12 atoms in the primitive cell, and didn't keep that symmetry.", "The ground state's bands, in r²SCAN, touch or overlap only slightly, and that functional can close a real gap."]}, "run_times": {"this_property": ["Our DFT code, r²SCAN single point with Bader charges (48 atoms, 200 k-points, spin-polarised): 6.3 min on 16 vCPUs (Intel Xeon)."]}}